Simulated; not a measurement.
{"series": "Core levels after adsorption of EtOH on amorphous SiO₂", "what_changes": "how the surface is ended", "about": "These values are gathered from the members' own records, and the series may have further members that aren't given here. A pair of members is compared in the methods that have both. The methods disagree on it if two put it in opposite orders, each by more than any stated margin, and it's otherwise too close to tell if one is within that margin. Signs are counted likewise. A percentage is null where the mean size is within the margin. Agreement between methods doesn't show that they're right.", "quantities": [{"quantity": "O 1s binding energy from the clean face's vacuum level, in eV", "methods_and_checks": ["Plane-wave PAW DFT in VASP 6.6.1, as the difference of total energies with and without a core hole, corrected on a surface for the hole's periodic images. Each functional takes the same structure, which r²SCAN+rVV10 in our DFT code relaxed, mostly from a learned potential's proposal. Each element's binding energies are tied to one measured line, so the functionals' agreement on their size shows little, and it's their changes between members that test them. The runs have a frozen core, and on our test molecules r²SCAN's 2p shifts of Al, Si, P and S were on average 6 to 7% larger than all-electron PySCF's, by up to 0.6 eV, and some metals' were off by as large a share or more. A small shift whose initial- and final-state parts nearly cancel can be off by a larger one. A member with unlike atoms of an element gives the sort that its note names. Unless the quantity names an element, that atom can be of another element from one member to the next, as the one that binds comes first. Outside metals each face has its own zero, its vacuum level, so a change of binding energy between faces includes that of their potentials, and spectra wouldn't show it as it stands. Members can differ in their site and coverage, and their own records have the known errors."], "members": [{"member": "amorphous SiO₂ with 4.1 OH per nm²", "note": "1s of O in EtOH (which has no bond to the surface), bonded to H and C; its sort is unchecked against measurements", "r²SCAN": 538.57, "HSE06": 538.55, "PBEsol": 538.58}, {"member": "dried amorphous SiO₂, with strained, exposed Si and 1.4 free OH per nm²", "note": "1s of O in EtOH, bonded to H and C, and to Si of the surface; its sort is unchecked against measurements", "r²SCAN": 541.19, "HSE06": 541.21, "PBEsol": 541.16}], "agreement": {"margin": 0.1, "all methods": {"on_each_member's_sign": {"agree": 2, "disagree": 0}, "on_each_pair's_order": {"agree": 1, "disagree": 0}}, "HSE06 against r²SCAN": {"on_each_member's_sign": {"agree": 2, "disagree": 0}, "on_each_pair's_order": {"agree": 1, "disagree": 0}, "mean_difference": 0.0, "mean_absolute_difference_as_percent_of_the_mean_size": 0.0, "mean_absolute_difference_in_changes_between_members_as_percent_of_their_mean_size": 1.5}, "PBEsol against r²SCAN": {"on_each_member's_sign": {"agree": 2, "disagree": 0}, "on_each_pair's_order": {"agree": 1, "disagree": 0}, "mean_difference": -0.01, "mean_absolute_difference_as_percent_of_the_mean_size": 0.0, "mean_absolute_difference_in_changes_between_members_as_percent_of_their_mean_size": 1.5}}}, {"quantity": "shift from free EtOH's O bonded to H and C, in eV", "methods_and_checks": ["Plane-wave PAW DFT in VASP 6.6.1, as the difference of total energies with and without a core hole, corrected on a surface for the hole's periodic images. Each functional takes the same structure, which r²SCAN+rVV10 in our DFT code relaxed, mostly from a learned potential's proposal. Each element's binding energies are tied to one measured line, so the functionals' agreement on their size shows little, and it's their changes between members that test them. The runs have a frozen core, and on our test molecules r²SCAN's 2p shifts of Al, Si, P and S were on average 6 to 7% larger than all-electron PySCF's, by up to 0.6 eV, and some metals' were off by as large a share or more. A small shift whose initial- and final-state parts nearly cancel can be off by a larger one. A member with unlike atoms of an element gives the sort that its note names. Unless the quantity names an element, that atom can be of another element from one member to the next, as the one that binds comes first. Outside metals each face has its own zero, its vacuum level, so a change of binding energy between faces includes that of their potentials, and spectra wouldn't show it as it stands. Members can differ in their site and coverage, and their own records have the known errors."], "members": [{"member": "amorphous SiO₂ with 4.1 OH per nm²", "note": "1s of O in EtOH (which has no bond to the surface), bonded to H and C; counted from free EtOH's O bonded to H and C; its sort is unchecked against measurements", "r²SCAN": -0.2, "HSE06": -0.21, "PBEsol": -0.25}, {"member": "dried amorphous SiO₂, with strained, exposed Si and 1.4 free OH per nm²", "note": "1s of O in EtOH, bonded to H and C, and to Si of the surface; counted from free EtOH's O bonded to H and C; its sort is unchecked against measurements", "r²SCAN": 2.43, "HSE06": 2.45, "PBEsol": 2.33}], "agreement": {"margin": 0.1, "all methods": {"on_each_member's_sign": {"agree": 2, "disagree": 0}, "on_each_pair's_order": {"agree": 1, "disagree": 0}}, "HSE06 against r²SCAN": {"on_each_member's_sign": {"agree": 2, "disagree": 0}, "on_each_pair's_order": {"agree": 1, "disagree": 0}, "mean_difference": 0.005, "mean_absolute_difference_as_percent_of_the_mean_size": 1.1, "mean_absolute_difference_in_changes_between_members_as_percent_of_their_mean_size": 1.1}, "PBEsol against r²SCAN": {"on_each_member's_sign": {"agree": 2, "disagree": 0}, "on_each_pair's_order": {"agree": 1, "disagree": 0}, "mean_difference": -0.075, "mean_absolute_difference_as_percent_of_the_mean_size": 5.7, "mean_absolute_difference_in_changes_between_members_as_percent_of_their_mean_size": 1.9}}}, {"quantity": "C 1s binding energy from the clean face's vacuum level, in eV", "methods_and_checks": ["Plane-wave PAW DFT in VASP 6.6.1, as the difference of total energies with and without a core hole, corrected on a surface for the hole's periodic images. Each functional takes the same structure, which r²SCAN+rVV10 in our DFT code relaxed, mostly from a learned potential's proposal. Each element's binding energies are tied to one measured line, so the functionals' agreement on their size shows little, and it's their changes between members that test them. The runs have a frozen core, and on our test molecules r²SCAN's 2p shifts of Al, Si, P and S were on average 6 to 7% larger than all-electron PySCF's, by up to 0.6 eV, and some metals' were off by as large a share or more. A small shift whose initial- and final-state parts nearly cancel can be off by a larger one. A member with unlike atoms of an element gives the sort that its note names. Unless the quantity names an element, that atom can be of another element from one member to the next, as the one that binds comes first. Outside metals each face has its own zero, its vacuum level, so a change of binding energy between faces includes that of their potentials, and spectra wouldn't show it as it stands. Members can differ in their site and coverage, and their own records have the known errors."], "members": [{"member": "amorphous SiO₂ with 4.1 OH per nm²", "note": "1s of C in EtOH (which has no bond to the surface), bonded to 2 H, O and C; its sort is unchecked against measurements", "r²SCAN": 292.15, "HSE06": 292.18, "PBEsol": 292.09}, {"member": "dried amorphous SiO₂, with strained, exposed Si and 1.4 free OH per nm²", "note": "1s of C in EtOH, bonded to 2 H, O and C; its sort is unchecked against measurements", "r²SCAN": 293.6, "HSE06": 293.69, "PBEsol": 293.5}], "agreement": {"margin": 0.1, "all methods": {"on_each_member's_sign": {"agree": 2, "disagree": 0}, "on_each_pair's_order": {"agree": 1, "disagree": 0}}, "HSE06 against r²SCAN": {"on_each_member's_sign": {"agree": 2, "disagree": 0}, "on_each_pair's_order": {"agree": 1, "disagree": 0}, "mean_difference": 0.06, "mean_absolute_difference_as_percent_of_the_mean_size": 0.0, "mean_absolute_difference_in_changes_between_members_as_percent_of_their_mean_size": 4.1}, "PBEsol against r²SCAN": {"on_each_member's_sign": {"agree": 2, "disagree": 0}, "on_each_pair's_order": {"agree": 1, "disagree": 0}, "mean_difference": -0.08, "mean_absolute_difference_as_percent_of_the_mean_size": 0.0, "mean_absolute_difference_in_changes_between_members_as_percent_of_their_mean_size": 2.8}}}, {"quantity": "shift from free EtOH's C bonded to 2 H, O and C, in eV", "methods_and_checks": ["Plane-wave PAW DFT in VASP 6.6.1, as the difference of total energies with and without a core hole, corrected on a surface for the hole's periodic images. Each functional takes the same structure, which r²SCAN+rVV10 in our DFT code relaxed, mostly from a learned potential's proposal. Each element's binding energies are tied to one measured line, so the functionals' agreement on their size shows little, and it's their changes between members that test them. The runs have a frozen core, and on our test molecules r²SCAN's 2p shifts of Al, Si, P and S were on average 6 to 7% larger than all-electron PySCF's, by up to 0.6 eV, and some metals' were off by as large a share or more. A small shift whose initial- and final-state parts nearly cancel can be off by a larger one. A member with unlike atoms of an element gives the sort that its note names. Unless the quantity names an element, that atom can be of another element from one member to the next, as the one that binds comes first. Outside metals each face has its own zero, its vacuum level, so a change of binding energy between faces includes that of their potentials, and spectra wouldn't show it as it stands. Members can differ in their site and coverage, and their own records have the known errors."], "members": [{"member": "amorphous SiO₂ with 4.1 OH per nm²", "note": "1s of C in EtOH (which has no bond to the surface), bonded to 2 H, O and C; counted from free EtOH's C bonded to 2 H, O and C; its sort is unchecked against measurements", "r²SCAN": -0.19, "HSE06": -0.2, "PBEsol": -0.27}, {"member": "dried amorphous SiO₂, with strained, exposed Si and 1.4 free OH per nm²", "note": "1s of C in EtOH, bonded to 2 H, O and C; counted from free EtOH's C bonded to 2 H, O and C; its sort is unchecked against measurements", "r²SCAN": 1.26, "HSE06": 1.31, "PBEsol": 1.14}], "agreement": {"margin": 0.1, "all methods": {"on_each_member's_sign": {"agree": 2, "disagree": 0}, "on_each_pair's_order": {"agree": 1, "disagree": 0}}, "HSE06 against r²SCAN": {"on_each_member's_sign": {"agree": 2, "disagree": 0}, "on_each_pair's_order": {"agree": 1, "disagree": 0}, "mean_difference": 0.02, "mean_absolute_difference_as_percent_of_the_mean_size": 4.1, "mean_absolute_difference_in_changes_between_members_as_percent_of_their_mean_size": 4.1}, "PBEsol against r²SCAN": {"on_each_member's_sign": {"agree": 2, "disagree": 0}, "on_each_pair's_order": {"agree": 1, "disagree": 0}, "mean_difference": -0.1, "mean_absolute_difference_as_percent_of_the_mean_size": 13.8, "mean_absolute_difference_in_changes_between_members_as_percent_of_their_mean_size": 2.8}}}, {"quantity": "shift from free EtOH's C bonded to 3 H and C, in eV", "methods_and_checks": ["Plane-wave PAW DFT in VASP 6.6.1, as the difference of total energies with and without a core hole, corrected on a surface for the hole's periodic images. Each functional takes the same structure, which r²SCAN+rVV10 in our DFT code relaxed, mostly from a learned potential's proposal. Each element's binding energies are tied to one measured line, so the functionals' agreement on their size shows little, and it's their changes between members that test them. The runs have a frozen core, and on our test molecules r²SCAN's 2p shifts of Al, Si, P and S were on average 6 to 7% larger than all-electron PySCF's, by up to 0.6 eV, and some metals' were off by as large a share or more. A small shift whose initial- and final-state parts nearly cancel can be off by a larger one. A member with unlike atoms of an element gives the sort that its note names. Unless the quantity names an element, that atom can be of another element from one member to the next, as the one that binds comes first. Outside metals each face has its own zero, its vacuum level, so a change of binding energy between faces includes that of their potentials, and spectra wouldn't show it as it stands. Members can differ in their site and coverage, and their own records have the known errors."], "members": [{"member": "amorphous SiO₂ with 4.1 OH per nm²", "note": "1s of C in EtOH (which has no bond to the surface), bonded to 3 H and C; counted from free EtOH's C bonded to 3 H and C; its sort is unchecked against measurements", "r²SCAN": -0.46, "HSE06": -0.46, "PBEsol": -0.53}, {"member": "dried amorphous SiO₂, with strained, exposed Si and 1.4 free OH per nm²", "note": "1s of C in EtOH, bonded to 3 H and C; counted from free EtOH's C bonded to 3 H and C; its sort is unchecked against measurements", "r²SCAN": 0.7, "HSE06": 0.7, "PBEsol": 0.59}], "agreement": {"margin": 0.1, "all methods": {"on_each_member's_sign": {"agree": 2, "disagree": 0}, "on_each_pair's_order": {"agree": 1, "disagree": 0}}, "HSE06 against r²SCAN": {"on_each_member's_sign": {"agree": 2, "disagree": 0}, "on_each_pair's_order": {"agree": 1, "disagree": 0}, "mean_difference": 0.0, "mean_absolute_difference_as_percent_of_the_mean_size": 0.0, "mean_absolute_difference_in_changes_between_members_as_percent_of_their_mean_size": 0.0}, "PBEsol against r²SCAN": {"on_each_member's_sign": {"agree": 2, "disagree": 0}, "on_each_pair's_order": {"agree": 1, "disagree": 0}, "mean_difference": -0.09, "mean_absolute_difference_as_percent_of_the_mean_size": 15.5, "mean_absolute_difference_in_changes_between_members_as_percent_of_their_mean_size": 3.4}}}]}